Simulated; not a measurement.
{"formula": "Ca2ScIr4Ge3", "space_group": "P-4m2", "property": "Mössbauer parameters", "of": {"nucleus": "193Ir"}, "method": {"name": "r²SCAN", "program": "dft", "known_error": "These runs use's own PAW data, which differ from the ground state's."}, "notes": ["Spin–orbit coupling is left out, which can move the gradients at and beside Ir. In our tests it moved some heavy elements' by next to nothing, and Bi's in Bi₂Se₃ by over half.", "Where the asymmetry is near 1, the signs and Vzz's axis say little."], "values": {"sites": {"Ir1": {"isomer_shift_mm_per_s": -0.38, "quadrupole_splitting_mm_per_s": 3.16, "Vzz_1e21_V_per_m2": 20.5, "asymmetry": 0, "Vzz_axis": "along c"}, "Ir2": {"isomer_shift_mm_per_s": -0.41, "quadrupole_splitting_mm_per_s": 2.6, "Vzz_1e21_V_per_m2": 16.9, "asymmetry": 0, "Vzz_axis": "along c"}, "Ir3": {"isomer_shift_mm_per_s": 1.25, "quadrupole_splitting_mm_per_s": 5.56, "Vzz_1e21_V_per_m2": 32.4, "asymmetry": 0.85, "Vzz_axis": "at right angles to c"}}, "mean_isomer_shift_mm_per_s": 0.43}, "structure": {"cell": {"a": 4.129, "c": 10.85}, "sites": [["Ca", "2g", 0, 0.5, 0.2653], ["Sc", "1a", 0, 0, 0], ["Ir", "1c", 0.5, 0.5, 0.5], ["Ir", "1d", 0, 0, 0.5], ["Ir", "2g", 0, 0.5, 0.8534], ["Ge", "1b", 0.5, 0.5, 0], ["Ge", "2g", 0, 0.5, 0.6245]], "relaxed_in": "r²SCAN", "starting_structure": "a calculated one from the Alexandria database"}, "ground_state": {"method": "r²SCAN", "program": "dft", "energy_above_hull_meV_per_atom": 25, "magnetic_order": "none"}, "notes_on_the_results": {"notes": ["The parameters are for atoms at rest. Velocities are for the γ ray of 73 keV. The splitting has the sign of eQVzz, for the ground level's tabulated quadrupole moment Q of +751 mb (Stone, IAEA, INDC(NDS)-0833, 2021). A site's number counts its element's sites in the structure's order.", "By Löwdin's projections in the DFT code, Ir1's d orbitals hold 8.13 electrons, and dxy + dx²−y² − (dxz + dyz)/2 − dz² is −0.21, with z along the axis of Vzz; Ir2's d orbitals hold 8.12 electrons, and dxy + dx²−y² − (dxz + dyz)/2 − dz² is −0.20, with z along the axis of Vzz; Ir3's d orbitals hold 8.24 electrons, and dxy + dx²−y² − (dxz + dyz)/2 − dz² is −0.15, with z along the axis of Vzz. These counts move charge from anions to cations, so they compare only between sites with like neighbours, and to about 0.03 electron. A positive imbalance makes Vzz more positive, but uneven p orbitals, which aren't counted, often outweigh it.", "The isomer shift is against Ir metal, from the density at the nucleus by a straight line that is fitted to the measured shifts of 7 sites. So few sites make the known error itself unsure, and five of them are complex ions, which we calculated in salts of our own choice."]}, "run_times": {"this_property": ["r²SCAN single point with electric field gradients (10 atoms, 2,250 k-points): 3.8 min on 4 vCPUs (Intel Xeon).", "r²SCAN single point with electric field gradients on a coarser k-mesh as a check (10 atoms, 968 k-points): 49 s on 4 vCPUs (Intel Xeon).", "r²SCAN single point (10 atoms, 486 k-points): 40 s on 4 vCPUs (AMD EPYC).", "Together these used 21 vCPU-minutes."]}}